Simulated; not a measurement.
{"formula": "Ag6Se2S", "space_group": "C2/c", "property": "electric field gradients and quadrupole couplings", "method": {"name": "r²SCAN", "program": "dft", "known_error": "In our tests on 74 crystals, 83 quadrupole couplings of various elements lay typically 10% from the measured ones, and within 25% four times in five, though small ones can be far off."}, "notes": ["The gradients are for atoms at rest. Vzz is the tensor's principal value of largest size. A coupling is the size of eQVzz/h, for the isotope's tabulated quadrupole moment Q (Stone, IAEA, INDC(NDS)-0833, 2021). A site's number counts its element's sites in the structure's order.", "The remaining notes are on the crystal's structure and ground state.", "r²SCAN puts Cu's and Ag's filled d levels too high, so such a compound's gap is typically 0.6 to 1.1 eV too narrow, and can close."], "structure": {"cell": {"a": 10.686, "b": 13.658, "c": 6.041, "beta": 101.99}, "sites": [["Ag", "8f", 0.1245, 0.0069, 0.4009], ["Ag", "8f", 0.1502, 0.3715, 0.5682], ["Ag", "8f", 0.1591, 0.3675, 0.0597], ["Se", "8f", 0.148, 0.1527, 0.1316], ["S", "4e", 0, 0.4352, 0.25]], "relaxed_in": "r²SCAN", "starting_structure": "a calculated one from the Alexandria database"}, "values": {"sites": {"Ag1": {"Vzz_1e21_V_per_m2": -13.1, "asymmetry": 0.3}, "Ag2": {"Vzz_1e21_V_per_m2": -16.8, "asymmetry": 0.12}, "Ag3": {"Vzz_1e21_V_per_m2": -15.1, "asymmetry": 0.38}, "Se": {"Vzz_1e21_V_per_m2": 5.94, "asymmetry": 0.45}, "S": {"Vzz_1e21_V_per_m2": -4.31, "asymmetry": 0.58, "Vzz_axis": "along b", "isotope": "33S", "quadrupole_coupling_size_MHz": 7.23, "highest_NQR_line_MHz": 3.81}}}, "ground_state": {"method": "r²SCAN", "program": "dft", "energy_above_hull_meV_per_atom": 50, "magnetic_order": "none"}, "notes_on_the_results": {"notes": ["By Löwdin's projections, S's p orbital along the axis of Vzz holds 1.72 electrons, and the two across it 1.60 each on average. These counts move charge from anions to cations, so they compare only between sites with like neighbours, and to about 0.03 electron. In our tests an imbalance of under 0.2 electron followed the gradient poorly."]}, "run_times": {"this_property": ["r²SCAN single point with electric field gradients (18 atoms, 96 k-points): 14 s on 16 vCPUs (AMD EPYC).", "r²SCAN single point (18 atoms, 96 k-points): 21 s on 16 vCPUs (AMD EPYC).", "Together these used 9.3 vCPU-minutes."]}}